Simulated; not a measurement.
{"formula": "InSn4Se5", "space_group": "Immm", "property": "electric field gradients and quadrupole couplings", "method": {"name": "r²SCAN+rVV10", "program": "dft", "known_error": "In our tests on 74 crystals, 83 quadrupole couplings of various elements lay typically 10% from the measured ones, and within 25% four times in five, though small ones can be far off."}, "notes": ["The gradients are for atoms at rest. Vzz is the tensor's principal value of largest size. A coupling is the size of eQVzz/h, for the isotope's tabulated quadrupole moment Q (Stone, IAEA, INDC(NDS)-0833, 2021). A site's number counts its element's sites in the structure's order.", "Spin–orbit coupling is left out, which can move the gradients at and beside In and Sn. In our tests it moved some heavy elements' by next to nothing, and Bi's in Bi₂Se₃ by over half."], "caution": "Some of these results are doubtful; see the notes after them.", "values": {"sites": {"In": {"Vzz_1e21_V_per_m2": -0.2, "asymmetry": 0.65, "Vzz_axis": "along a", "isotope": "115In", "quadrupole_coupling_size_MHz": 3.77, "highest_NQR_line_MHz": 0.606}, "Sn1": {"Vzz_1e21_V_per_m2": 0.55, "asymmetry": 0.65}, "Sn2": {"Vzz_1e21_V_per_m2": -0.64, "asymmetry": 0.11}, "Se1": {"Vzz_1e21_V_per_m2": 2.0, "asymmetry": 0.44}, "Se2": {"Vzz_1e21_V_per_m2": -0.98, "asymmetry": 0.07}, "Se3": {"Vzz_1e21_V_per_m2": null}}}, "structure": {"cell": {"a": 4.237, "b": 5.945, "c": 20.992}, "sites": [["In", "2a", 0, 0, 0], ["Sn", "4i", 0, 0, 0.1985], ["Sn", "4i", 0, 0, 0.3999], ["Se", "2d", 0.5, 0, 0.5], ["Se", "4j", 0.5, 0, 0.0983], ["Se", "4j", 0.5, 0, 0.2988]], "relaxed_in": "r²SCAN+rVV10", "starting_structure": "a calculated one from the Alexandria database"}, "ground_state": {"method": "r²SCAN+rVV10", "program": "dft", "energy_above_hull_meV_per_atom": 64, "magnetic_order": "none"}, "notes_on_the_results": {"notes": ["In 10²¹ V/m², Vzz comes out as +0.37 (asymmetry 0.47) at Se3. That isn't given as a value, since it changes much with the k-points.", "By Löwdin's projections, In's p orbital along the axis of Vzz holds 0.46 electrons, and the two across it 0.46 each on average. These counts move charge from anions to cations, so they compare only between sites with like neighbours, and to about 0.03 electron. In our tests an imbalance of under 0.2 electron followed the gradient poorly.", "At Sn1, Sn2, Se1 and Se2, a coarser mesh of k-points may change the gradient by up to a quarter, or by 0.04 × 10²¹ V/m² where it is small."]}, "run_times": {"this_property": ["r²SCAN+rVV10 single point with electric field gradients, 2 runs (10 atoms): 19 s (675 k-points) and 28 s (1,620 k-points) on 16 vCPUs (AMD EPYC).", "r²SCAN+rVV10 single point (10 atoms, 336 k-points): 18 s on 16 vCPUs (AMD EPYC).", "Together these used 17 vCPU-minutes."]}}